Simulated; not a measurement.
{"formula": "Ca2InAlO5", "space_group": "Cmc2_1", "property": "infrared spectrum", "method": {"name": "r²SCAN, from the harmonic vibrations at Γ and the Born charges", "program": "dft", "known_error": "In our tests of r²SCAN on 200 measured infrared and Raman lines of 41 crystals, half of the frequencies were within 1.6% and nine in ten within 7%, soft ones worst, but no intensity was compared with a measurement."}, "notes": ["By symmetry, the optical modes are 9A2, seen in Raman spectra alone; and 17A1 + 8B1 + 17B2, seen in both Raman and infrared spectra.", "Only a few kinds of bond are examined in naming a mode's motion, so it may also stretch others.", "The lines are at their harmonic, transverse frequencies. Stability away from Γ wasn't calculated. Intensities are areas, averaged over directions and for a mole of the formula as it's written. A relative one has the largest as 100, and is null where symmetry forbids the line. Brackets give the direction of the field that is absorbed. Only the main shares of the kinetic energy are given.", "The remaining notes are on the crystal's structure and ground state.", "The gap in r²SCAN is typically 20 to 30% too narrow, by our tests."], "values": {"infrared_active_lines": 42, "strongest_line_cm-1": 314, "its_intensity_km_per_mol": 990, "total_intensity_km_per_mol": 6280, "highest_polar_longitudinal_frequency_cm-1": 784, "lines": [{"frequency_cm-1": 81, "symmetry": "A2", "relative_intensity": null, "raman_active": true, "kinetic_energy": "In 65%, O 19%"}, {"frequency_cm-1": 85, "symmetry": "A1 (∥ c)", "relative_intensity": 0, "raman_active": true, "kinetic_energy": "Ca 48%, In 19%, Al 17%"}, {"frequency_cm-1": 94, "symmetry": "A1 (∥ c)", "relative_intensity": 4, "raman_active": true, "kinetic_energy": "In 57%, O 20%"}, {"frequency_cm-1": 120, "symmetry": "A2", "relative_intensity": null, "raman_active": true, "kinetic_energy": "Ca 81%, O 15%"}, {"frequency_cm-1": 125, "symmetry": "B1 (∥ a)", "relative_intensity": 1, "raman_active": true, "kinetic_energy": "Ca 49%, In 35%"}, {"frequency_cm-1": 126, "symmetry": "B2 (∥ b)", "relative_intensity": 1, "raman_active": true, "kinetic_energy": "In 79%"}, {"frequency_cm-1": 155, "symmetry": "A2", "relative_intensity": null, "raman_active": true, "kinetic_energy": "Ca 83%"}, {"frequency_cm-1": 158, "symmetry": "B1 (∥ a)", "relative_intensity": 2, "raman_active": true, "kinetic_energy": "Ca 94%"}, {"frequency_cm-1": 163, "symmetry": "A1 (∥ c)", "relative_intensity": 0, "raman_active": true, "kinetic_energy": "Ca 75%, O 16%"}, {"frequency_cm-1": 169, "symmetry": "B2 (∥ b)", "relative_intensity": 2, "raman_active": true, "kinetic_energy": "Ca 73%"}, {"frequency_cm-1": 208, "symmetry": "B2 (∥ b)", "relative_intensity": 7, "raman_active": true, "kinetic_energy": "Ca 55%, In 26%, O 18%"}, {"frequency_cm-1": 211, "symmetry": "A2", "relative_intensity": null, "raman_active": true, "kinetic_energy": "O 58%, Al 24%"}, {"frequency_cm-1": 216, "symmetry": "B1 (∥ a)", "relative_intensity": 38, "raman_active": true, "kinetic_energy": "O 55%, Al 20%"}, {"frequency_cm-1": 228, "symmetry": "A1 (∥ c)", "relative_intensity": 66, "raman_active": true, "kinetic_energy": "Ca 55%, O 30%"}, {"frequency_cm-1": 229, "symmetry": "B2 (∥ b)", "relative_intensity": 0, "raman_active": true, "kinetic_energy": "Ca 39%, O 29%, Al 29%"}, {"frequency_cm-1": 239, "symmetry": "A1 (∥ c)", "relative_intensity": 2, "raman_active": true, "kinetic_energy": "O 78%, Ca 18%"}, {"frequency_cm-1": 240, "symmetry": "B2 (∥ b)", "relative_intensity": 18, "raman_active": true, "kinetic_energy": "Ca 67%, Al 20%"}, {"frequency_cm-1": 262, "symmetry": "A1 (∥ c)", "relative_intensity": 0, "raman_active": true, "kinetic_energy": "Ca 41%, O 30%, In 21%"}, {"frequency_cm-1": 272, "symmetry": "B2 (∥ b)", "relative_intensity": 57, "raman_active": true, "kinetic_energy": "Ca 42%, O 35%, Al 16%"}, {"frequency_cm-1": 281, "symmetry": "B1 (∥ a)", "relative_intensity": 0, "raman_active": true, "kinetic_energy": "O 80%"}, {"frequency_cm-1": 286, "symmetry": "B2 (∥ b)", "relative_intensity": 0, "raman_active": true, "kinetic_energy": "O 61%, Ca 17%"}, {"frequency_cm-1": 287, "symmetry": "A2", "relative_intensity": null, "raman_active": true, "kinetic_energy": "O 76%"}, {"frequency_cm-1": 291, "symmetry": "A1 (∥ c)", "relative_intensity": 0, "raman_active": true, "kinetic_energy": "O 55%, Ca 32%"}, {"frequency_cm-1": 310, "symmetry": "A2", "relative_intensity": null, "raman_active": true, "kinetic_energy": "O 94%"}, {"frequency_cm-1": 314, "symmetry": "B2 (∥ b)", "relative_intensity": 100, "raman_active": true, "kinetic_energy": "O 71%, Ca 21%"}, {"frequency_cm-1": 324, "symmetry": "A1 (∥ c)", "relative_intensity": 1, "raman_active": true, "kinetic_energy": "Ca 41%, O 31%, Al 27%"}, {"frequency_cm-1": 329, "symmetry": "B1 (∥ a)", "relative_intensity": 45, "raman_active": true, "kinetic_energy": "O 89%"}, {"frequency_cm-1": 331, "symmetry": "A1 (∥ c)", "relative_intensity": 13, "raman_active": true, "kinetic_energy": "O 44%, Ca 25%, In 22%"}, {"frequency_cm-1": 331, "symmetry": "B2 (∥ b)", "relative_intensity": 0, "raman_active": true, "kinetic_energy": "O 46%, Al 26%, Ca 19%"}, {"frequency_cm-1": 350, "symmetry": "B1 (∥ a)", "relative_intensity": 4, "raman_active": true, "kinetic_energy": "O 83%"}, {"frequency_cm-1": 351, "symmetry": "A2", "relative_intensity": null, "raman_active": true, "kinetic_energy": "O 80%"}, {"frequency_cm-1": 359, "symmetry": "A1 (∥ c)", "relative_intensity": 8, "raman_active": true, "kinetic_energy": "O 80%"}, {"frequency_cm-1": 373, "symmetry": "A1 (∥ c)", "relative_intensity": 27, "raman_active": true, "kinetic_energy": "O 65%"}, {"frequency_cm-1": 381, "symmetry": "B2 (∥ b)", "relative_intensity": 18, "raman_active": true, "kinetic_energy": "O 83%"}, {"frequency_cm-1": 419, "symmetry": "B1 (∥ a)", "relative_intensity": 75, "raman_active": true, "kinetic_energy": "O 82%"}, {"frequency_cm-1": 421, "symmetry": "B2 (∥ b)", "relative_intensity": 0, "raman_active": true, "kinetic_energy": "O 96%"}, {"frequency_cm-1": 424, "symmetry": "A2", "relative_intensity": null, "raman_active": true, "kinetic_energy": "O 83%"}, {"frequency_cm-1": 461, "symmetry": "B2 (∥ b)", "relative_intensity": 21, "raman_active": true, "kinetic_energy": "O 78%"}, {"frequency_cm-1": 478, "symmetry": "A1 (∥ c)", "relative_intensity": 4, "raman_active": true, "kinetic_energy": "O 88%"}, {"frequency_cm-1": 489, "symmetry": "B2 (∥ b)", "relative_intensity": 6, "raman_active": true, "kinetic_energy": "O 93%"}, {"frequency_cm-1": 498, "symmetry": "A1 (∥ c)", "relative_intensity": 3, "raman_active": true, "kinetic_energy": "O 95%"}, {"frequency_cm-1": 518, "symmetry": "A1 (∥ c)", "relative_intensity": 0, "raman_active": true, "kinetic_energy": "O 96%"}, {"frequency_cm-1": 545, "symmetry": "A1 (∥ c)", "relative_intensity": 13, "raman_active": true, "kinetic_energy": "O 79%, Al 18%"}, {"frequency_cm-1": 552, "symmetry": "B2 (∥ b)", "relative_intensity": 6, "raman_active": true, "kinetic_energy": "O 88%"}, {"frequency_cm-1": 576, "symmetry": "B2 (∥ b)", "relative_intensity": 4, "raman_active": true, "kinetic_energy": "O 87%"}, {"frequency_cm-1": 628, "symmetry": "A1 (∥ c)", "relative_intensity": 2, "raman_active": true, "kinetic_energy": "O 93%"}, {"frequency_cm-1": 630, "symmetry": "B2 (∥ b)", "relative_intensity": 0, "raman_active": true, "kinetic_energy": "O 95%"}, {"frequency_cm-1": 692, "symmetry": "A2", "relative_intensity": null, "raman_active": true, "kinetic_energy": "O 69%, Al 31%", "motion": "stretches Al–O"}, {"frequency_cm-1": 692, "symmetry": "B1 (∥ a)", "relative_intensity": 44, "raman_active": true, "kinetic_energy": "O 69%, Al 31%", "motion": "stretches Al–O"}, {"frequency_cm-1": 710, "symmetry": "A1 (∥ c)", "relative_intensity": 38, "raman_active": true, "kinetic_energy": "O 60%, Al 40%", "motion": "stretches Al–O"}, {"frequency_cm-1": 781, "symmetry": "B2 (∥ b)", "relative_intensity": 2, "raman_active": true, "kinetic_energy": "O 56%, Al 43%", "motion": "stretches Al–O"}]}, "structure": {"cell": {"a": 3.238, "b": 12.924, "c": 10.395}, "sites": [["Ca", "4a", 0, 0.094, 0], ["Ca", "4a", 0, 0.1472, 0.372], ["In", "4a", 0, 0.2156, 0.6545], ["Al", "4a", 0, 0.4749, 0.2334], ["O", "4a", 0, 0.0447, 0.6563], ["O", "4a", 0, 0.2748, 0.0123], ["O", "4a", 0, 0.3232, 0.2845], ["O", "4a", 0, 0.3802, 0.6815], ["O", "4a", 0, 0.49, 0.8981]], "relaxed_in": "r²SCAN", "starting_structure": "a calculated one from the Alexandria database"}, "ground_state": {"method": "r²SCAN", "program": "dft", "energy_above_hull_meV_per_atom": 56, "magnetic_order": "none"}, "notes_on_the_results": {"notes": ["The Born charges, as means over directions and each element's atoms, are 2.42 for Ca, 3.08 for In, 2.81 for Al and −2.15 for O. A line's dipole needn't follow from the mean Born charges, since their principal values run from 2.35 to 3.45 for Al and from −2.82 to −1.63 for O."]}, "run_times": {"this_property": ["r²SCAN DFPT Γ-point phonons, permittivity and Born charges with their ground state (18 atoms, 81 k-points, further k-points of its own for the field's response): 53 s on 16 vCPUs (Intel Xeon)."]}}